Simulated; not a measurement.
{"formula": "Cu2NiSn", "space_group": "Fm-3m", "property": "relaxed structure and ground state", "method": {"name": "MS2", "program": "VASP 6.6.1", "in_general": "The crystal is relaxed with density functional theory in VASP, a plane-wave PAW code, using MS2, a meta-GGA functional, with spin. DFT starts from a learned potential's guess (PET-MAD or PET-OMat) where that lies near the starting structure, and from the starting structure too where the guess goes far. A few collinear magnetic orders are tried wherever a moment survives, and the relaxation keeps the starting symmetry unless such an order lowers it. All this is at 0 K, for perfectly ordered crystals, without zero-point energy, spin–orbit coupling, a Hubbard U or long-range dispersion forces. VASP gives the energies, forces and stresses, and our own optimiser moves the atoms and the cell, with the stress corrected for the finite cutoff. In our tests, runs on one structure settled in states up to 0.17 eV per atom apart, and volumes were up to 8% too small."}, "structure": {"cell": {"a": 5.964}, "sites": [["Cu", "8c", 0.25, 0.25, 0.25], ["Ni", "4a", 0, 0, 0], ["Sn", "4b", 0.5, 0.5, 0.5]], "relaxed_in": "MS2", "starting_structure": "a calculated one from the Materials Project", "before_relaxation": {"space_group": "Fm-3m", "cell": {"a": 6.051}, "sites": [["Cu", "8c", 0.25, 0.25, 0.25], ["Ni", "4a", 0, 0, 0], ["Sn", "4b", 0.5, 0.5, 0.5]]}}, "values": {"volume_Å3_per_atom": 13.26, "density_g_per_cm3": 9.53, "formation_energy_eV_per_atom": 0.026, "band_gap_eV": 0.0, "magnetic_order": "none"}, "notes_on_the_results": {"notes": ["Relaxed Cu₂NiSn: space group Fm-3m, 4 atoms in the primitive cell, 13.26 Å³ per atom, 9.53 g/cm³", "Neighbours: Cu has 4 Ni at 2.58 Å, 4 Sn at 2.58 Å and 6 Cu at 2.98 Å. Ni has 8 Cu at 2.58 Å and 6 Sn at 2.98 Å. Sn has 8 Cu at 2.58 Å and 6 Ni at 2.98 Å.", "Formation energy: 0.026 eV per atom, from fcc Cu (space group Fm-3m), ferromagnetic fcc Ni (space group Fm-3m) and white Sn (space group I4_1/amd; MS2 puts this form 43 meV per atom lower than grey Sn).", "Magnetism: no moments. No lower state came from starting with parallel or opposed spins.", "Band gap (MS2): none, so it is a metal. The density of states at the Fermi level, averaged over about 0.1 eV, is 0.41 per eV per atom."]}, "run_times": {"this_calculation": ["The learned potential PET-OMat, first guess at the structure, which DFT may not use (4 atoms): 7 s on 4 vCPUs (Intel Xeon).", "VASP, MS2 single point, 8 runs (light settings): from 51 s (4 atoms, 432 k-points) to 13 min (8 atoms, 256 k-points, spin-polarised) on 4 vCPUs, summing to 34 min.", "The learned potential PET-OMat, finite-difference Hessian to precondition DFT's relaxation, 2 runs (4 atoms): 7 to 14 s each on 4 vCPUs.", "VASP, MS2 relaxation (4 atoms, 7×7×7 k-mesh, 3 steps): 4.8 min on 4 vCPUs (AMD EPYC).", "VASP, MS2 relaxation (4 atoms, 13×13×13 k-mesh, 3 steps): 3.9 min on 16 vCPUs (Intel Xeon).", "VASP, MS2 single point with band energies (4 atoms, 1,024 k-points, bands at 83 k-points): 4.2 min on 4 vCPUs (AMD EPYC).", "Together these used 3.9 vCPU-hours."]}}